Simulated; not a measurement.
{"material": "amorphous Hf₅₀Zr₂₉Y₂₁ oxide", "nominal_atomic_percent": {"Hf": 17.27, "O": 65.46, "Y": 7.25, "Zr": 10.02}, "how_its_cells_were_made": "The learned potential PET-MAD-S 1.6 cooled 6 melts of about 100 atoms (starting temperature 4300 to 4400 K) at 95 to 290 K/ps, with its pressure corrected to DFT's, to 45% of their starting temperature, and then to 300 K in a few ps. VASP, in r²SCAN+rVV10 without spin, then relaxed each glass's atoms and volume at 0 K. Springs kept the hot anions from pairing. So fast a quench leaves more disorder than a real glass has, and the composition may really crystallise or unmix.", "cell": "Number 4 of 6. One cell's values scatter about the glass's.", "atoms_in_the_cell": {"Hf": 18, "O": 68, "Y": 8, "Zr": 10}, "structure": {"method": "A learned potential's quench, last relaxed in r²SCAN+rVV10 by our DFT code.", "cubic_cell_side_angstrom": 10.962, "positions_angstrom": {"Hf": [[6.62, 6.01, 6.57], [5.59, 9.93, 5.22], [6.74, 1.04, 10.91], [1.86, 7.43, 1.38], [7.53, 7.23, 3.49], [6.36, 4.22, 3.16], [3.13, 2.21, 4.46], [4.36, 6.75, 9.42], [2.98, 9.76, 3.5], [3.2, 8.39, 6.63], [6.64, 2.39, 6.0], [1.06, 6.54, 7.77], [5.67, 1.0, 2.82], [10.37, 2.11, 0.26], [10.29, 6.16, 10.48], [9.42, 4.79, 5.67], [1.82, 3.91, 9.84], [2.91, 0.91, 0.77]], "O": [[1.25, 5.86, 9.83], [7.66, 3.83, 4.9], [7.35, 0.43, 1.9], [0.98, 1.3, 1.22], [9.9, 10.83, 2.32], [0.11, 0.49, 7.75], [8.25, 6.65, 5.34], [4.81, 1.95, 6.72], [9.91, 0.76, 4.76], [5.1, 9.68, 7.19], [3.09, 2.98, 0.25], [3.5, 7.33, 0.16], [0.77, 8.76, 2.45], [4.76, 6.4, 7.4], [1.59, 0.25, 3.82], [5.6, 0.28, 9.15], [10.17, 6.85, 8.65], [6.07, 4.12, 7.26], [3.7, 4.83, 9.55], [6.2, 2.82, 1.59], [0.57, 8.61, 7.38], [1.78, 5.97, 3.0], [4.74, 4.91, 2.16], [9.96, 9.14, 5.12], [8.25, 9.96, 7.54], [8.95, 7.72, 0.08], [8.31, 5.07, 7.43], [6.94, 0.58, 4.82], [9.09, 8.32, 2.8], [2.79, 2.45, 8.44], [5.0, 0.42, 0.79], [2.81, 9.99, 1.44], [10.06, 5.31, 3.79], [5.97, 5.46, 10.28], [6.46, 7.77, 1.83], [3.43, 7.89, 2.67], [0.34, 4.03, 0.39], [1.5, 4.45, 7.76], [2.77, 7.75, 8.56], [10.95, 6.39, 1.43], [5.11, 9.99, 3.08], [1.9, 1.66, 5.96], [0.2, 2.58, 9.39], [2.84, 0.17, 9.85], [4.0, 0.19, 4.86], [10.71, 6.31, 6.16], [10.42, 10.82, 10.5], [7.2, 8.95, 4.51], [0.67, 8.37, 10.83], [7.71, 10.41, 10.15], [1.39, 3.05, 3.49], [7.87, 2.19, 7.64], [5.95, 5.91, 4.46], [5.87, 8.09, 10.1], [3.66, 1.58, 2.58], [7.14, 7.59, 7.69], [2.59, 10.27, 7.32], [10.36, 3.2, 6.23], [5.98, 2.82, 9.95], [1.92, 8.81, 4.98], [3.49, 4.08, 5.1], [7.62, 5.54, 2.17], [5.47, 2.63, 4.17], [9.94, 2.82, 2.15], [8.5, 2.15, 10.29], [8.58, 5.06, 10.33], [2.43, 6.57, 6.16], [4.47, 8.26, 5.06]], "Y": [[9.12, 0.59, 8.68], [4.82, 8.99, 1.07], [9.25, 7.99, 6.98], [3.66, 6.18, 4.17], [0.07, 7.42, 4.11], [0.69, 10.46, 5.86], [1.19, 9.81, 9.17], [3.82, 4.11, 7.25]], "Zr": [[3.9, 0.67, 8.1], [8.72, 10.31, 3.92], [7.27, 6.63, 0.37], [10.18, 9.23, 1.04], [7.53, 3.78, 8.97], [0.33, 4.53, 2.45], [0.09, 1.41, 3.22], [6.64, 9.44, 8.65], [4.86, 3.95, 0.33], [0.8, 2.45, 7.36]]}}, "density": {"method": "The volume that VASP's r²SCAN+rVV10 gave after the learned potential's quench.", "known_error": "It was 4% from the measured density (root mean square) in 45 oxide glasses and dense films.", "g_per_cm3": 7.47}, "thermal_conductivity": {"method": "Calculated by the harmonic theory of Allen and Feldman, in r²SCAN+rVV10 without spin, by our plane-wave PAW DFT code. That relaxed the cell's atoms again at its volume, to 0.003 eV/Å, and found its force constants by perturbation theory, at 500 eV and Γ. They were interpolated to 4×4×4 wavevectors, with the long-ranged forces of the Born charges. A mode's diffusivity sums its couplings to the others by the heat flux, and we gave that sum's delta function a Gaussian's standard deviation of 1.1 meV, which is four spacings of the lower half of the modes. The modes have Bose–Einstein statistics, and the structure is frozen at every temperature. Anharmonicity, the long free paths of sound waves, any electrons' heat and a film's interfaces are left out.", "known_error": "It usually reads low, and it failed its check on films. For about 55 bulk oxide glasses at room temperature, it gave a median 0.8 of the measured value, and 0.65 to 1.1 for eight in ten. About a quarter of those were measured as diffusivities, which we multiplied by our own heat capacities. For 19 oxide and nitride films the median was 0.8 too, but that range was 0.5 to 1.6, and it predicted the changes between one laboratory's films no better than assuming none. In–Zn and In–Ga–Zn oxides read 0.45 to 0.75, and no oxide of Hf or Zr could be checked. Other temperatures are nearly unchecked, and the cold values can be much lower still, as Si₃N₄'s was at 100 K.", "cautions": ["Some of these results are doubtful; see the notes after them."], "at_300_k_w_per_m_k": 0.861, "along_x_y_and_z_at_300_k_w_per_m_k": [0.837, 0.837, 0.909], "by_temperature_w_per_m_k": {"100 K": 0.419, "150 K": 0.589, "200 K": 0.713, "250 K": 0.8, "300 K": 0.861, "400 K": 0.935, "500 K": 0.976, "600 K": 1.0}, "notes_on_the_results": {"cautions": ["In this cell, the Bragg reflections are near or over our limit for a glass, so there may be some crystalline order."]}}, "dielectric_response": {"method": "Perturbation theory in r²SCAN+rVV10 by our DFT code, on a shifted 2×2×2 mesh, with the ions' part from the harmonic modes at Γ. One soft mode can dominate that part in a cell.", "known_error": "These weren't themselves checked against measurements. In 356 oxide cells both constants were a median 2% above those of a method in VASP, whose static constant erred by about 25% against measured oxides. That one was 1.6 to 1.8 times too high for five of nine films with much La or Zr, and only 0.4 to 0.6 of the four highest measured constants, those of Nb₂O₅, SrTa₂O₆, LaLuO₃ and a bismuth borate.", "electronic_dielectric_constant": 4.37, "static_dielectric_constant": 22.5, "mean_born_charges_e": {"Hf": 4.99, "O": -2.52, "Y": 3.88, "Zr": 5.03}}, "notes_on_the_results": {"remarks": ["1 of the 6 melts showed Bragg peaks at first, and ended amorphous only when cooled again, faster."]}, "run_times": ["r²SCAN+rVV10 relaxation, perturbation theory with a field and Allen–Feldman sums in our DFT code (104 atoms): 902 s on 16 vCPUs (AMD EPYC)."]}